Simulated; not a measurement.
{"formula": "CaHfPd6", "space_group": "P4/mmm", "property": "plasma frequency and Fermi velocity", "method": {"name": "r²SCAN", "program": "The DFT code and BoltzTraP2 26.3.1", "known_error": "In our tests on 28 metals, its plasma frequencies missed the measured ones by 13% in the median and were mostly too high, most of all in the magnets Fe and FeSn, at 1.7 and 2.6 times the measured."}, "notes": ["BoltzTraP2 interpolated the bands from 369 irreducible k-points. The sums over the Fermi surface are at 300 K, without spin–orbit coupling. The plasma frequency is Drude's, unscreened. All electrons are taken to have one mean free path λ, which isn't calculated. Correlations that make electrons heavier are left out."], "structure": {"cell": {"a": 4.037, "c": 8.076}, "sites": [["Ca", "1a", 0, 0, 0], ["Hf", "1b", 0, 0, 0.5], ["Pd", "1c", 0.5, 0.5, 0], ["Pd", "1d", 0.5, 0.5, 0.5], ["Pd", "4i", 0, 0.5, 0.264]], "relaxed_in": "r²SCAN", "starting_structure": "a calculated one, made by putting other elements into a structure from the Materials Project or the Crystallography Open Database and relaxing it with the learned potential PET-OMat"}, "values": {"plasma_frequency_eV": 3.9, "rms_fermi_velocity_1e5_m_per_s": 4.78, "resistivity_times_mean_free_path_1e-16_ohm_m2": 18.2, "lowest_plasma_frequency_eV": 3.79, "highest_plasma_frequency_eV": 4.11, "resistivity_times_mean_free_path_along_best_axis_1e-16_ohm_m2": 18.0, "resistivity_times_mean_free_path_along_worst_axis_1e-16_ohm_m2": 18.3}, "ground_state": {"method": "r²SCAN", "program": "dft", "energy_above_hull_meV_per_atom": 7, "magnetic_order": "none"}, "notes_on_the_results": {"notes": ["The plasma frequency is 3.79 eV in the ab plane and 4.11 along c, with a root mean square of 3.90. On their own k-mesh, these sums have 0.42 states per eV and atom at the Fermi level.", "The resistivity times λ is 18.3 × 10⁻¹⁶ Ω m² in the ab plane and 18.0 along c, with a harmonic mean of 18.2."]}, "run_times": {"this_property": ["r²SCAN single point with band energies, 2 runs (8 atoms, 384 k-points): 14 s (bands at 65 k-points) and 22 s (bands at 160 k-points) on 4 vCPUs (AMD EPYC).", "r²SCAN single point with band energies, 3 runs (8 atoms, 384 k-points): from 12 s (bands at 369 k-points) to 17 s (bands at 320 k-points) on 16 vCPUs (AMD EPYC), summing to 43 s.", "BoltzTraP2, band interpolation and Boltzmann transport, 3 runs (8 atoms, 5 bands): from 7 s (369 irreducible k-points) to 9 s (160 irreducible k-points) on 4 vCPUs (AMD EPYC), summing to 24 s.", "Together these used 15 vCPU-minutes."]}}